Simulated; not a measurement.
{"property": "hyperfine couplings of a paramagnetic defect, as ESR and ENDOR would see them", "host": "Hf₀.₅Zr₀.₅O₂ in hafnia's polar orthorhombic form, with Hf and Zr in alternate (001) planes", "formula": "HfZrO4", "defect": "Sr on a site of Hf next to a vacancy of O", "symbol": "Sr_Hf–v_O", "charge": 1, "spin_S": "1/2", "lies_on": "site 2 of O's 4 kinds (2 Hf and 1 Zr at a mean 2.11 Å in the crystal)", "method": "Every coupling is calculated by DFT, and not measured, in the plane-wave PAW program VASP 6.6.1 (a patched build), with the tensors as in Szász, Hornos, Marsman and Gali (Phys. Rev. B 88, 075202). Each is under its method's name: the screened hybrid HSE06; DD-PBE0, an unscreened hybrid with a share of 1/ε∞ = 0.205 of exact exchange (with ε∞ from r²SCAN in our DFT code); the meta-GGA r²SCAN; or the GGA PBEsol. With less exact exchange a trapped carrier tends to spread further. The cell has 144 sites, on r²SCAN's lattice from our DFT code, with the Γ point alone, a cutoff of 400 eV and the PAW files Hf_sv, O, Sr_sv_GW and Zr_sv_GW. The starting structure and the spin came from an earlier search over sites, shapes and spins, in r²SCAN and HSE06 in our DFT code. HSE06 relaxed it at that spin, aiming at forces under 0.05 eV/Å. Each method was then made self-consistent at that one structure and spin, from HSE06's orbitals. The contact term includes VASP's perturbative term for the core's polarisation at O, which VASP finds with a GGA's potential in every method. It leaves out the frozen core's polarisation at Hf, Sr and Zr. No quadrupole coupling is given for Hf, as the field gradient there depends too much on the PAW file or on spin–orbit coupling. The calculation is scalar-relativistic, with no spin–orbit coupling, and so has no g shift and no orbital term. It has no vibrations either. Nuclear spins, moments and abundances are from EasySpin's table, after Stone (IAEA INDC(NDS)-0658 and 0650).", "lab_check": "For nuclei other than transition-metal guests' own, the method passed its check against 73 measured couplings of 45 centres: HSE06's median error in a coupling's size was 7%, with 65 within 30%. DD-PBE0's was 7%, r²SCAN's 10% and PBEsol's 19%. HSE06's median error in 16 measured quadrupole couplings' sizes was 8%, and 58 of 71 centres had the point group of their source's model. Signs weren't checked, and many of the measured values were read from abstracts or from others' tables. Another 8 measured centres have no finished calculation.", "known_error": "In tests in HSE06 on a few centres, the largest coupling of the atom with the most spin changed by up to 7% in a cell twice as large (5 centres, in SiC, AlN, Si₃N₄ and HfO₂), by up to 3% with a higher cutoff and finer grids (9 centres), and by under 1% when relaxed further (10). In the first two of those tests, weaker couplings changed by up to 11% and 6%. All of those were at the Γ point. For five more centres in smaller cells of InGaZnO₄, In₂O₃ and ZnO, three of them at a mean-value point, the higher cutoff and finer grids changed none by over 4%. In narrower gaps the spin reaches further, and the errors are larger: for Se⁺ in Si, in PBEsol, 512 sites on a mesh changed the nearest Si's coupling by about 20%, and a weaker one by over a factor of two. Each PAW file was tested on a few small radicals or free ions, against all-electron X2C in PySCF in the same functional, with the coupling's operator by our own code. Each isotope below has VASP's error in a for the worst test with s-like spin, and for the worst with pure p or d spin, whose a comes from polarisation alone, where there was such a test. Those errors are percentages of the all-electron HSE06 value, and a positive one lies on the side away from zero. With p or d spin, much of r²SCAN's and PBEsol's difference from HSE06 in a is this error in the core's treatment, so b and the atoms' spins compare the functionals more fairly. The field gradients weren't tested in that way. Quadrupole couplings of B, Zn, Ga, Ge and In may be somewhat off. Searching 61 defects again, with three times the random moves, found a lower state at 7 of their 183 stable charges (4%).", "definitions": "Couplings are for H = S·A·I, with the state's whole spin S, and include the sign of the isotope's magnetic moment. The isotropic part a is the contact term. The axial part b is half of the dipolar principal value of largest size, so an axial tensor has a + 2b along its axis and a − b across it. At g = 2, 28.0 MHz splits a line by 1 mT. Vzz is the electric field gradient's principal value of largest size, and η is |Vxx − Vyy|/|Vzz|. In the methods other than HSE06, b and Vzz are from the principal values whose axes lie nearest to HSE06's. An atom's spin is the net spin, in electrons, of all the space that is nearer to it than to any other atom, so a vacancy's is shared among its neighbours. The parts by angular momentum are those within its PAW sphere, which misses much of a diffuse orbital and can take in some of a neighbour's. Places are in Å from the defect's middle. They and the axes are in the Cartesian frame of the primitive cell below. A small v is a vacancy.", "notes": ["In the search this charge was never the lowest, at any Fermi level in the gap, so it would be seen only out of equilibrium, as after light or irradiation.", "A small a of Zr is rough, and wasn't used in finding the point group. The couplings were calculated with VASP's fine grid doubled. "], "structure_in_HSE06": {"in_words": "One Sr lies on a 7-fold site of Hf, with 7 O at 2.30 to 2.72 Å. A 3-fold site of O is empty, 1.85 Å from the Sr. Of the host's other atoms, these have drawn together: O–Hf from 3.44 to 2.83 Å.", "atoms_as_element_x_y_z_spin": ["Sr 0.37 -0.76 0.38 0.01", "O -1.04 2.74 -0.88 0.00", "O -0.99 -2.06 1.71 0.00", "O 2.31 0.22 -0.50 0.00", "Hf -2.31 1.83 0.45 0.00", "Zr 0.26 1.87 -2.39 0.00", "O -1.17 -2.03 -1.01 0.00", "O 1.81 -2.30 1.67 0.01", "O 1.68 -2.39 -0.99 0.00", "O -1.36 0.67 1.93 0.02", "O -2.84 0.10 -0.41 0.00", "O 1.09 0.03 2.80 0.49", "O -1.53 0.77 -2.90 0.00", "O 1.52 2.76 -0.96 0.00", "O 1.02 0.08 -2.90 0.00", "O 2.25 0.11 4.67 0.48"]}, "spin_on_all_atoms_by_element": {"HSE06": {"Hf": -0.01, "O": 1.03, "Sr": 0.01, "Zr": -0.02}, "DD-PBE0": {"Hf": -0.01, "O": 1.02, "Sr": 0.01, "Zr": -0.02}, "r²SCAN": {"Hf": -0.01, "O": 1.02, "Sr": 0.01, "Zr": -0.02}, "PBEsol": {"Hf": -0.01, "O": 1.01, "Sr": 0.01, "Zr": -0.02}}, "isotopes": {"⁸⁷Sr": {"I": "9/2", "γ/2π_MHz/T": -1.851, "Q_barn": 0.305, "natural_abundance_percent": 7.0, "tests_on_radicals": {"with s-like spin": {"all_electron_a_in_HSE06_MHz": -405, "VASP's_error_percent": {"HSE06": -2, "r²SCAN": 24, "PBEsol": -1}}, "VASP's_error_in_b_in_HSE06_percent": 8}}, "¹⁷O": {"I": "5/2", "γ/2π_MHz/T": -5.774, "Q_barn": -0.0256, "natural_abundance_percent": 0.038, "tests_on_radicals": {"with s-like spin": {"all_electron_a_in_HSE06_MHz": -275, "VASP's_error_percent": {"HSE06": 3, "r²SCAN": 15, "PBEsol": 6}}, "with pure p spin": {"all_electron_a_in_HSE06_MHz": -58.8, "VASP's_error_percent": {"HSE06": 5, "r²SCAN": 69, "PBEsol": 19}}, "VASP's_error_in_b_in_HSE06_percent": 2}}, "⁹¹Zr": {"I": "5/2", "γ/2π_MHz/T": -3.975, "Q_barn": -0.176, "natural_abundance_percent": 11.22, "tests_on_radicals": {"with pure d spin": {"all_electron_a_in_HSE06_MHz": 241, "VASP's_error_percent": {"HSE06": 16, "r²SCAN": 58}}, "with s-like spin": {"all_electron_a_in_HSE06_MHz": -255, "VASP's_error_percent": {"HSE06": -12, "r²SCAN": -9, "PBEsol": -10}}, "VASP's_error_in_b_in_HSE06_percent": 0}}, "¹⁷⁷Hf": {"I": "7/2", "γ/2π_MHz/T": 1.728, "Q_barn": 3.37, "natural_abundance_percent": 18.6, "tests_on_radicals": {"with pure d spin": "none", "with s-like spin": {"all_electron_a_in_HSE06_MHz": 511, "VASP's_error_percent": {"HSE06": 10, "r²SCAN": 10, "PBEsol": 12}}, "VASP's_error_in_b_in_HSE06_percent": -7}}}, "about_the_shells": "No symmetry was imposed on the runs. The approximate point group has those of the crystal's operations that keep the nearby atoms within 0.07 Å (0.2 Å in a flexible network, if its bonds match), and the main spins and their couplings within 15%, in HSE06 or on a mesh if one was run. Spins and tensors are averaged over it, since the supercell and its k-point often have less symmetry than the defect. Where they split like nuclei by more than that, the group found is too low. A shell is the nuclei of one element that lie about as far from the defect's middle and whose principal values match within about 5% of the largest, by symmetry or by chance. Its values are their mean, and its place, neighbours and axis are those of one of them. Only the defect's own atoms, those with the most spin and the most strongly coupled are given, and none that lies nearly as close to the defect's image in the next cell. The values are for one frozen structure, whose spin can be gathered on fewer atoms than ESR finds. A real centre that hops or tunnels between like distortions shows their average, and one on another of the host's sites may differ.", "approximate_point_group": "C1", "shells": [{"nucleus": "⁸⁷Sr", "count": 1, "role": "the defect's own", "place_Å": "0.37 -0.76 0.38", "from_the_nearest_atom_with_the_most_spin_Å": 2.65, "neighbours": "7 O at 2.30 to 2.72 Å", "spin_on_each_atom": {"HSE06": 0.007, "DD-PBE0": 0.007, "r²SCAN": 0.007, "PBEsol": 0.008}, "spin_in_its_sphere_in_HSE06": {"p": 0.003, "d": 0.004, "f": 0.001}, "isotropic_a_MHz": {"HSE06": -2.11, "DD-PBE0": -1.99, "r²SCAN": -3.6, "PBEsol": -0.83}, "axial_b_MHz": {"HSE06": -1.68, "DD-PBE0": -1.68, "r²SCAN": -1.73, "PBEsol": -1.57}, "principal_values_in_HSE06_MHz": [-5.46, -0.44, -0.42], "axis_of_b_in_HSE06": "0.33 0.40 0.85", "quadrupole_coupling_eQVzz/h_MHz": {"HSE06": -120, "DD-PBE0": -120, "r²SCAN": -121, "PBEsol": -114}, "η_in_HSE06": 0.52}, {"nucleus": "¹⁷O", "count": 1, "place_Å": "2.25 0.11 4.67", "from_the_nearest_atom_with_the_most_spin_Å": 2.2, "neighbours": "2 Hf at 2.11 to 2.18 Å, 1 O at 2.20 Å and 1 Zr at 2.21 Å", "spin_on_each_atom": {"HSE06": 0.482, "DD-PBE0": 0.478, "r²SCAN": 0.466, "PBEsol": 0.436}, "spin_in_its_sphere_in_HSE06": {"s": 0.011, "p": 0.409}, "isotropic_a_MHz": {"HSE06": -63.3, "DD-PBE0": -58.3, "r²SCAN": -83.7, "PBEsol": -39.3}, "core's_part_of_a_in_HSE06_MHz": 66.3, "axial_b_MHz": {"HSE06": -77.3, "DD-PBE0": -76.5, "r²SCAN": -74.5, "PBEsol": -67.4}, "principal_values_in_HSE06_MHz": [-218, 14.4, 13.7], "axis_of_b_in_HSE06": "0.60 -0.26 0.76", "quadrupole_coupling_eQVzz/h_MHz": {"HSE06": -7.39, "DD-PBE0": -7.3, "r²SCAN": -6.97, "PBEsol": -6.22}, "η_in_HSE06": 0.09}, {"nucleus": "¹⁷O", "count": 1, "role": "the one with the most spin in HSE06", "place_Å": "1.09 0.03 2.80", "neighbours": "2 Zr at 2.07 to 2.09 Å, 1 O at 2.20 Å, 1 Sr at 2.65 Å and 1 Hf at 2.83 Å", "spin_on_each_atom": {"HSE06": 0.487, "DD-PBE0": 0.48, "r²SCAN": 0.461, "PBEsol": 0.42}, "spin_in_its_sphere_in_HSE06": {"s": 0.01, "p": 0.412}, "isotropic_a_MHz": {"HSE06": -52.2, "DD-PBE0": -47.7, "r²SCAN": -73.8, "PBEsol": -32.9}, "core's_part_of_a_in_HSE06_MHz": 66.7, "axial_b_MHz": {"HSE06": -77.2, "DD-PBE0": -75.9, "r²SCAN": -73.0, "PBEsol": -63.9}, "principal_values_in_HSE06_MHz": [-207, 25.7, 24.5], "axis_of_b_in_HSE06": "0.45 0.20 0.87", "quadrupole_coupling_eQVzz/h_MHz": {"HSE06": -8.31, "DD-PBE0": -8.14, "r²SCAN": -7.62, "PBEsol": -6.71}, "η_in_HSE06": 0.3}, {"nucleus": "⁹¹Zr", "count": 1, "place_Å": "2.90 -1.01 2.87", "from_the_nearest_atom_with_the_most_spin_Å": 2.09, "neighbours": "7 O at 2.06 to 2.29 Å", "spin_on_each_atom": {"HSE06": -0.015, "DD-PBE0": -0.014, "r²SCAN": -0.013, "PBEsol": -0.01}, "spin_in_its_sphere_in_HSE06": {"s": -0.003, "p": -0.001, "d": -0.011}, "isotropic_a_MHz": {"HSE06": 13.0, "DD-PBE0": 12.1, "r²SCAN": 11.5, "PBEsol": 9.72}, "axial_b_MHz": {"HSE06": 0.52, "DD-PBE0": 0.49, "r²SCAN": 0.5, "PBEsol": 0.4}, "principal_values_in_HSE06_MHz": [14.1, 12.8, 12.2], "axis_of_b_in_HSE06": "-0.25 0.60 0.76", "quadrupole_coupling_eQVzz/h_MHz": {"HSE06": 28.4, "DD-PBE0": 28.5, "r²SCAN": 28.8, "PBEsol": 28.6}, "η_in_HSE06": 0.7}, {"nucleus": "¹⁷⁷Hf", "count": 1, "place_Å": "3.17 1.85 5.42", "from_the_nearest_atom_with_the_most_spin_Å": 3.81, "neighbours": "7 O at 2.09 to 2.23 Å", "spin_on_each_atom": {"HSE06": 0.0, "DD-PBE0": 0.0, "r²SCAN": -0.001, "PBEsol": 0.0}, "spin_in_its_sphere_in_HSE06": {"d": -0.001}, "isotropic_a_MHz": {"HSE06": -10.8, "DD-PBE0": -10.6, "r²SCAN": -12.4, "PBEsol": -11.1}, "axial_b_MHz": {"HSE06": 1.16, "DD-PBE0": 1.16, "r²SCAN": 1.13, "PBEsol": 1.19}, "principal_values_in_HSE06_MHz": [-12.3, -11.7, -8.53], "axis_of_b_in_HSE06": "0.27 0.90 -0.33"}, {"nucleus": "¹⁷O", "count": 1, "place_Å": "-1.36 0.67 1.93", "from_the_nearest_atom_with_the_most_spin_Å": 2.67, "neighbours": "1 Hf at 2.11 Å, 2 Zr at 2.17 to 2.18 Å and 1 Sr at 2.72 Å", "spin_on_each_atom": {"HSE06": 0.017, "DD-PBE0": 0.018, "r²SCAN": 0.023, "PBEsol": 0.028}, "spin_in_its_sphere_in_HSE06": {"s": 0.001, "p": 0.015}, "isotropic_a_MHz": {"HSE06": -5.14, "DD-PBE0": -5.09, "r²SCAN": -6.59, "PBEsol": -4.93}, "core's_part_of_a_in_HSE06_MHz": 2.52, "axial_b_MHz": {"HSE06": -3.21, "DD-PBE0": -3.38, "r²SCAN": -4.06, "PBEsol": -4.66}, "principal_values_in_HSE06_MHz": [-11.6, -2.02, -1.84], "axis_of_b_in_HSE06": "0.95 -0.28 0.13", "quadrupole_coupling_eQVzz/h_MHz": {"HSE06": -1.64, "DD-PBE0": -1.64, "r²SCAN": -1.68, "PBEsol": -1.55}, "η_in_HSE06": 0.92}, {"nucleus": "¹⁷⁷Hf", "count": 1, "place_Å": "0.49 -0.94 5.39", "from_the_nearest_atom_with_the_most_spin_Å": 2.83, "neighbours": "8 O at 2.05 to 2.83 Å", "spin_on_each_atom": {"HSE06": -0.008, "DD-PBE0": -0.007, "r²SCAN": -0.007, "PBEsol": -0.006}, "spin_in_its_sphere_in_HSE06": {"p": -0.001, "d": -0.007}, "isotropic_a_MHz": {"HSE06": -9.09, "DD-PBE0": -8.63, "r²SCAN": -8.54, "PBEsol": -7.43}, "axial_b_MHz": {"HSE06": -0.41, "DD-PBE0": -0.39, "r²SCAN": -0.4, "PBEsol": -0.3}, "principal_values_in_HSE06_MHz": [-9.92, -8.95, -8.4], "axis_of_b_in_HSE06": "0.81 0.45 -0.39"}, {"nucleus": "⁹¹Zr", "count": 1, "place_Å": "0.13 1.86 2.99", "from_the_nearest_atom_with_the_most_spin_Å": 2.07, "neighbours": "7 O at 2.07 to 2.26 Å", "spin_on_each_atom": {"HSE06": -0.007, "DD-PBE0": -0.006, "r²SCAN": -0.007, "PBEsol": -0.004}, "spin_in_its_sphere_in_HSE06": {"s": -0.002, "d": -0.006}, "isotropic_a_MHz": {"HSE06": 6.97, "DD-PBE0": 6.34, "r²SCAN": 6.19, "PBEsol": 6.09}, "axial_b_MHz": {"HSE06": -0.73, "DD-PBE0": -0.74, "r²SCAN": -0.75, "PBEsol": -0.79}, "principal_values_in_HSE06_MHz": [8.11, 7.29, 5.5], "axis_of_b_in_HSE06": "0.43 -0.28 0.86", "quadrupole_coupling_eQVzz/h_MHz": {"HSE06": -26.4, "DD-PBE0": -26.4, "r²SCAN": -26.1, "PBEsol": -26.5}, "η_in_HSE06": 0.79}], "agreement_between_methods": {"about": "Each is against HSE06. The overlap is 1 − Σ|s − s′|/Σ(|s| + |s′|) over all atoms, and is 1 where their spins are the same. The counts and the mean are over the shells above that have a principal value of 5 MHz or more in HSE06, and the mean is of the changes' sizes, in the principal value whose axis lies nearest to that of HSE06's largest. DD-PBE0 has nearly HSE06's share of exact exchange in this host, so their agreement is little test.", "DD-PBE0": {"overlap_of_the_atoms'_spins": 0.99, "shells_with_the_same_sign_of_a": "8 of 8", "same_strongest_shell": true, "mean_change_in_the_largest_principal_value_percent": 4}, "r²SCAN": {"overlap_of_the_atoms'_spins": 0.96, "shells_with_the_same_sign_of_a": "8 of 8", "same_strongest_shell": true, "mean_change_in_the_largest_principal_value_percent": 14}, "PBEsol": {"overlap_of_the_atoms'_spins": 0.89, "shells_with_the_same_sign_of_a": "8 of 8", "same_strongest_shell": true, "mean_change_in_the_largest_principal_value_percent": 19}}, "host_crystal": {"space_group": "Pc", "primitive_cell_Å": ["0.0000 5.0511 0.0000", "-0.0077 0.0000 5.0781", "5.2654 0.0000 -0.0080"], "supercell_matrix": [[-2, 1, -1], [1, -2, -1], [-1, -2, 1]], "nearest_image_Å": 12.5}, "run_times": ["a rough start in PBEsol or PBEsol+U, an HSE06 relaxation, and the couplings in HSE06 and then in the three other methods, in VASP (143 atoms): 12,105 s on 16 vCPUs (AMD EPYC)."]}